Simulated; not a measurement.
{"formula": "RbInS2", "space_group": "I4/mcm", "property": "phonon spectrum", "method": {"name": "harmonic phonons by finite displacements in r²SCAN+rVV10", "program": "The DFT code for the forces and phonopy 4.13 for the interpolation, with our own scripts for the force constants and sums", "known_error": "In our tests of r²SCAN on insulators without moments, the highest optical frequency at Γ, without any longitudinal shift, was typically 1.3% from the measured one (91 crystals) and the entropy at 298 K 1.2% (62), with nine in ten within about 6 and 4%, but one soft polar mode was 30% too low."}, "notes": ["The force constants are from frozen waves at 4 distinct wavevectors, on a superlattice that is at least 13 Å across.", "The LO–TO splitting is from Born charges and ε∞ found by perturbation theory with r²SCAN.", "The sums over the modes are given whether or not the crystal survives to each temperature, and leave out anharmonicity and thermal expansion.", "An instability between the calculated wavevectors could be missed, as could a weak one to a uniform strain.", "The Debye temperature is that of a Debye spectrum with the same mean frequency, and can lie far from the usual one, which rests on the sound waves.", "The dispersion's lines are in the reciprocal axes of the conventional cell, and run from Γ up to the wave that doubles the primitive cell. A point with * is interpolated, which is least sure for the lowest branches, and can make a real mode imaginary. At ζ = 0 the longitudinal modes have their shift for that direction.", "Wavevectors q are in the reciprocal axes of the conventional cell.", "The remaining notes are on the crystal's structure and ground state.", "The gap in r²SCAN+rVV10 is typically 20 to 30% too narrow, by our tests."], "caution": "The crystal's structure or ground state is in some doubt; see the notes after the results.", "values": {"has_imaginary_modes": false, "highest_frequency_cm-1": 340, "optical_frequencies_at_gamma_cm-1": [69, 71, 71, 83, 83, 94, 94, 107, 152, 152, 160, 171, 171, 253, 263, 263, 272, 285, 285, 310, 340], "frequencies_at_zone_boundary_cm-1": {"q = (0, 0, 1)": [39, 39, 54, 59, 67, 67, 84, 84, 102, 102, 123, 124, 166, 166, 171, 173, 254, 254, 263, 282, 308, 308, 312, 333], "q = (1/2, 1/2, 0)": [44, 55, 59, 60, 67, 74, 75, 79, 85, 98, 120, 137, 162, 164, 170, 172, 254, 257, 265, 277, 284, 311, 316, 338], "q = (1/2, 0, 1/2)": [50, 50, 67, 67, 75, 75, 91, 91, 101, 101, 117, 117, 150, 150, 165, 165, 260, 260, 280, 280, 303, 303, 323, 323]}, "dispersion_cm-1": {"(ζ, 0, 0)": {"ζ = 0": [0, 0, 0, 69, 71, 71, 83, 83, 94, 97, 107, 152, 152, 160, 171, 190, 253, 263, 263, 272, 285, 310, 318, 340], "ζ = 1/4*": [16, 21, 37, 68, 72, 73, 81, 82, 90, 94, 110, 150, 154, 161, 169, 187, 253, 258, 263, 277, 288, 310, 316, 339], "ζ = 1/2*": [29, 38, 59, 65, 73, 74, 78, 82, 83, 97, 116, 141, 160, 163, 168, 180, 253, 254, 264, 282, 294, 310, 312, 337], "ζ = 3/4*": [36, 48, 49, 60, 69, 70, 82, 83, 96, 100, 121, 130, 164, 165, 170, 175, 254, 254, 264, 283, 303, 308, 312, 334], "ζ = 1": [39, 39, 54, 59, 67, 67, 84, 84, 102, 102, 123, 124, 166, 166, 171, 173, 254, 254, 263, 282, 308, 308, 312, 333]}, "(ζ, ζ, 0)": {"ζ = 0": [0, 0, 0, 69, 71, 71, 83, 83, 94, 97, 107, 152, 152, 160, 171, 190, 253, 263, 263, 272, 285, 310, 318, 340], "ζ = 1/8*": [15, 17, 23, 69, 71, 72, 81, 83, 91, 96, 108, 151, 154, 161, 170, 188, 253, 260, 263, 275, 285, 310, 318, 340], "ζ = 1/4*": [29, 33, 43, 66, 72, 73, 79, 84, 85, 95, 112, 146, 158, 162, 170, 182, 252, 258, 264, 278, 285, 310, 317, 339], "ζ = 3/8*": [39, 48, 55, 60, 73, 74, 76, 78, 84, 97, 117, 140, 161, 163, 170, 176, 253, 257, 264, 278, 284, 311, 317, 339], "ζ = 1/2": [44, 55, 59, 60, 67, 74, 75, 79, 85, 98, 120, 137, 162, 164, 170, 172, 254, 257, 265, 277, 284, 311, 316, 338]}, "(0, 0, ζ)": {"ζ = 0": [0, 0, 0, 71, 71, 72, 83, 83, 94, 94, 107, 152, 152, 160, 171, 171, 263, 263, 272, 285, 285, 310, 326, 340], "ζ = 1/4*": [13, 13, 58, 70, 70, 84, 85, 85, 93, 93, 106, 144, 148, 151, 169, 169, 263, 263, 275, 289, 289, 305, 328, 335], "ζ = 1/2*": [33, 33, 63, 63, 89, 89, 94, 94, 96, 100, 109, 117, 138, 156, 166, 166, 261, 261, 277, 295, 297, 297, 322, 330], "ζ = 3/4*": [44, 44, 61, 61, 72, 73, 86, 86, 100, 100, 117, 128, 156, 166, 166, 167, 257, 257, 270, 286, 305, 305, 313, 332], "ζ = 1": [39, 39, 54, 59, 67, 67, 84, 84, 102, 102, 123, 124, 166, 166, 171, 173, 254, 254, 263, 282, 308, 308, 312, 333]}}, "density_of_states": {"bin_width_cm-1": 20, "percent_of_modes": [0, 2, 8, 15, 15, 6, 3, 8, 10, 0, 0, 0, 5, 9, 6, 9, 5, 0]}, "mean_frequency_cm-1": 164, "mean_frequency_by_element_cm-1": {"Rb": 84, "In": 126, "S": 223}, "debye_temperature_of_the_mean_frequency_K": 315, "widest_gap_cm-1": 62, "branch_groups": [{"branches": 16, "range_cm-1": [0, 190], "kinetic_energy_percent": {"Rb": 37, "S": 33, "In": 30}}, {"branches": 8, "range_cm-1": [252, 340], "kinetic_energy_percent": {"S": 85, "In": 15}}], "zero_point_energy_meV_per_atom": 30.5, "vibrational_free_energy_meV_per_atom": {"50 K": 30, "100 K": 24, "200 K": 2, "298 K": -31, "600 K": -174, "1000 K": -424}, "vibrational_entropy_J_per_K_mol_atoms": {"50 K": 5.6, "100 K": 14.3, "200 K": 27.6, "298 K": 36.6, "600 K": 53.4, "1000 K": 66.0}, "isochoric_heat_capacity_J_per_K_mol_atoms": {"50 K": 9.1, "100 K": 16.1, "200 K": 21.7, "298 K": 23.3, "600 K": 24.5, "1000 K": 24.8}, "isochoric_specific_heat_at_298_K_J_per_g_K": 0.353, "mean_on_site_force_constant_N_per_m": {"Rb": 40, "In": 162, "S": 107}, "rms_displacement_along_one_axis_at_298_K_Å": {"Rb": 0.138, "In": 0.121, "S": 0.122}, "rms_displacement_along_one_axis_at_0_K_Å": {"Rb": 0.051, "In": 0.042, "S": 0.056}, "rms_displacement_by_axis_at_298_K_Å": {"Rb": {"c": 0.116, "perpendicular to c": 0.147}, "In": {"c": 0.089, "perpendicular to c": 0.134}, "S": {"c": 0.106, "perpendicular to c": 0.129}}}, "structure": {"cell": {"a": 7.966, "c": 6.753}, "sites": [["Rb", "4a", 0, 0, 0.25], ["In", "4b", 0, 0.5, 0.25], ["S", "8h", 0.1635, 0.6635, 0]], "relaxed_in": "r²SCAN+rVV10", "starting_structure": "a calculated one from the Materials Cloud three-dimensional crystals database, as copied in the data set Massive Atomic Diversity"}, "ground_state": {"method": "r²SCAN+rVV10", "program": "dft", "energy_above_hull_meV_per_atom": 24, "magnetic_order": "none"}, "notes_on_the_results": {"notes": ["The optical frequencies at Γ are without the shift of the longitudinal modes, which takes none above the highest.", "The zone's boundary is listed only where a wave doubles the cell. The softest mode there has 56% of its kinetic energy on In, 28% on Rb and 16% on S, and moves the atoms mostly perpendicular to c. In moves furthest.", "The remaining notes are on the crystal's structure and ground state.", "The crystal lies 24 meV per atom above another structure of this formula, a measured one (COD 1535651) in space group C2/c."]}, "run_times": {"this_property": ["r²SCAN+rVV10 single point, 7 runs (8 atoms, 4×4×4 k-mesh): 8 to 14 s each on 4 vCPUs (AMD EPYC), summing to 85 s.", "r²SCAN+rVV10 single point, 13 runs (16 atoms, 32 k-points): 8 to 11 s each on 16 vCPUs (AMD EPYC), summing to 1.9 min.", "r²SCAN DFPT permittivity and Born charges with their ground state (8 atoms, 4×4×4 k-mesh, further k-points of its own for the field's response): 21 s on 4 vCPUs (AMD EPYC).", "phonopy, phonon spectrum and thermal properties from given force constants (8 atoms): 3 s on 4 vCPUs (AMD EPYC).", "phonopy, phonon density of states from given force constants (8 atoms): 2 s on 4 vCPUs (AMD EPYC).", "phonopy, phonon dispersion from given force constants (8 atoms): 2 s on 4 vCPUs (AMD EPYC).", "Together these used 38 vCPU-minutes."]}}